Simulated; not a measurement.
{"material": "amorphous As₁₆Sb₁₆S₅₃Se₁₅", "family": "selector and phase-change alloys", "design": {"base": "S", "second": "As", "second_percent": 16, "third": "Se", "third_percent": 15, "fourth": "Sb", "fourth_percent": 16}, "nominal_atomic_percent": {"As": 16.0, "S": 53.0, "Sb": 16.0, "Se": 15.0}, "method": "One cell of this glass. A learned potential (a NEP) made a melt of about 100 atoms at 1400 K. The DFT code then cooled it on r²SCAN+rVV10's own forces, from 1200 to 300 K at 14 K/ps under 0.3 GPa, at Γ, with large-core PAW datasets, a cutoff of 300 eV, a smearing of 0.15 eV, steps of 7 fs and a loose convergence of the electrons. It then relaxed the atoms and the volume at 0 K, with its usual datasets. One cell's values scatter about the glass's. The load was chosen to bring six trial glasses near their measured densities when a learned potential cooled them. So fast a quench leaves more disorder than a real glass has, and the composition may really crystallise or unmix. The DFT code calculated the cells in r²SCAN+rVV10 at Γ, without spin. A cell counts as relaxed if no force is over 0.15 eV/Å. A learned potential proposes how the ions follow a strain or a field, and directions in which it slides are pinned. That can leave one cell's modulus a fifth too high. The moduli are Voigt's averages, an upper bound. Neighbours are counted within 0.4 Å of the sum of their covalent radii but not across four-membered rings, and their means are over the atoms. The mean bond length averages each kind of bond's median. The formation energy is from the elements' crystals, in the same build and at the same cutoff but on their own k-meshes, with no correction. The electrons' responses are plain r²SCAN's. ε∞ and the Born charges are by perturbation theory, on a shifted 2×2×2 mesh. The spectrum is the DFT code's, of independent electrons on a 2×2×2 mesh, with the empty bands raised by HSE06's shift. Tauc's line is fitted where α is 100,000 to 400,000 per cm. The index is at 1550 nm, from that spectrum alone. The index leaves out the defects' absorption, below the Tauc gap or under 0.25 eV in r²SCAN. From that cut up to the foot of the range of Tauc's fit, or to 0.2 eV above the cut if that is higher, ε₂ is capped by a curve of Tauc's form, (1 − cut/E)², which is scaled to meet the spectrum there, so that ε₂ falls to zero with no step. That shape is a choice. The cut, and the share of ε₂ that the cap keeps, are the whole glass's. A nearly gapless cell's index can be a fifth from the others'. In plain r²SCAN this cell's gap is 1.48 eV at Γ, but 1.40 eV on the spectrum's mesh, so a gap at Γ overstates its band gap.", "check_against_measurements": "None of these values has been checked against measurements.", "atoms_in_the_cell": {"As": 16, "S": 53, "Sb": 16, "Se": 15}, "density_g_per_cm3": 3.574, "youngs_modulus_gpa": null, "mean_coordination": 2.34, "mean_bond_length_angstrom": 2.369, "formation_energy_ev_per_atom": -0.083, "static_dielectric_constant": 10.14, "refractive_index": 2.552, "tauc_gap_ev": 1.928, "bulk_modulus_gpa": null, "shear_modulus_gpa": null, "electronic_dielectric_constant": 6.701, "hse06_gap_between_levels_at_gamma_ev": 1.99, "failures": [], "structure_relaxed_by_dft": {"cubic_cell_side_angstrom": 14.097, "positions_angstrom": {"As": [[0.562, 4.33, 3.022], [9.071, 3.165, 6.907], [9.067, 0.695, 12.362], [2.069, 7.901, 6.278], [4.216, 3.938, 0.325], [13.337, 0.774, 2.481], [9.452, 5.928, 10.591], [12.92, 10.938, 13.097], [4.175, 4.723, 3.995], [10.772, 13.438, 13.652], [0.611, 11.477, 10.007], [9.994, 9.529, 3.739], [5.302, 4.287, 10.432], [11.677, 2.994, 10.9], [4.726, 1.553, 5.27], [11.217, 7.495, 11.338]], "S": [[3.022, 3.119, 5.031], [12.065, 5.5, 1.136], [11.902, 5.103, 8.268], [11.963, 9.165, 6.455], [13.81, 3.524, 13.314], [9.842, 11.428, 4.921], [11.633, 13.549, 3.322], [2.837, 1.338, 13.544], [9.324, 4.608, 13.442], [6.837, 13.449, 5.999], [0.854, 0.537, 4.053], [6.08, 2.921, 13.639], [4.9, 6.116, 5.725], [2.834, 3.24, 12.754], [3.24, 7.33, 0.174], [12.094, 8.908, 4.427], [13.481, 2.268, 9.798], [13.626, 9.872, 11.179], [1.233, 12.924, 11.664], [11.086, 11.802, 12.136], [10.573, 0.742, 4.514], [1.714, 1.182, 7.55], [1.657, 9.111, 8.144], [13.114, 5.47, 13.474], [13.008, 12.872, 9.265], [3.671, 12.379, 8.645], [3.404, 6.237, 7.088], [7.119, 2.564, 8.008], [11.628, 3.89, 4.697], [7.923, 13.075, 11.43], [3.08, 12.074, 12.008], [2.977, 10.677, 13.522], [1.728, 10.916, 3.798], [9.532, 5.907, 2.814], [8.857, 5.408, 6.771], [5.34, 11.47, 3.161], [12.173, 9.076, 0.102], [13.357, 6.122, 2.605], [5.364, 1.552, 3.091], [11.489, 11.599, 8.715], [4.547, 10.045, 6.302], [8.159, 6.083, 12.508], [7.718, 10.948, 8.115], [5.228, 8.832, 11.366], [7.187, 2.966, 10.031], [4.889, 7.898, 9.53], [14.081, 13.161, 1.258], [8.74, 8.351, 5.276], [13.597, 3.49, 4.992], [3.954, 3.596, 8.755], [12.208, 2.296, 13.026], [0.181, 6.646, 6.465], [3.679, 13.575, 5.03]], "Sb": [[5.118, 0.787, 12.676], [7.291, 11.641, 13.376], [2.15, 13.096, 2.648], [12.011, 11.643, 6.245], [2.898, 8.58, 12.15], [8.253, 13.32, 7.965], [7.559, 6.647, 3.992], [2.947, 1.535, 9.657], [11.175, 5.973, 6.036], [13.739, 7.704, 8.675], [7.798, 0.754, 3.428], [2.089, 12.973, 6.833], [6.851, 10.932, 5.767], [8.126, 4.292, 1.471], [3.836, 9.636, 3.98], [0.115, 4.171, 8.325]], "Se": [[6.27, 6.21, 9.3], [4.935, 0.058, 8.868], [9.189, 12.317, 0.947], [9.314, 2.045, 1.646], [10.727, 0.104, 6.673], [10.25, 8.361, 13.379], [0.821, 5.893, 10.152], [4.966, 6.088, 13.594], [6.484, 8.079, 1.934], [5.65, 13.297, 0.491], [10.354, 1.036, 10.347], [9.529, 8.155, 9.781], [7.655, 2.902, 4.951], [2.194, 6.024, 3.59], [7.058, 10.305, 2.226]]}}, "notes_on_the_results": {"why_null": "Values of youngs_modulus_gpa, bulk_modulus_gpa and shear_modulus_gpa that aren't known to be sound are left out."}, "run_times": ["melt and quench on a learned NEP in LAMMPS, and an anneal on PET-MAD-S 1.6, of which only 4 hot melts are used here, 6 runs (100 atoms): 1,235 to 1,287 s each on 4 vCPUs (AMD EPYC).", "r²SCAN+rVV10 dynamics in the DFT code, for one of a quench's four stages, 16 runs (100 atoms): 264 to 570 s each on one H100.", "r²SCAN+rVV10 relaxation, 4 runs (100 atoms): 158 to 301 s each on 8 vCPUs (AMD EPYC, Intel Xeon).", "r²SCAN optical spectrum and HSE06 levels in the DFT code, 4 runs (100 atoms): 224 to 377 s each on 16 vCPUs (Intel Xeon).", "r²SCAN+rVV10 elastic constants in the DFT code, with the ions' moves proposed by the learned potential PET-MAD-S 1.6, 4 runs (100 atoms): 174 to 323 s each on 16 vCPUs (AMD EPYC, Intel Xeon).", "r²SCAN response to a field in the DFT code, 4 runs (100 atoms): 16 to 33 s each on one H100.", "r²SCAN+rVV10 force constants in the DFT code, along moves proposed by the learned potential PET-MAD-S 1.6, 4 runs (100 atoms): 128 to 145 s each on 16 vCPUs (AMD EPYC)."]}